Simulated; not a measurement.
{"formula": "Pt2Ge", "space_group": "I4/mmm", "property": "optical response and colour of a metal", "method": {"name": "r²SCAN", "program": "dft", "known_error": "In our tests on 21 metals, its reflectance near 633 nm missed the measured one by 4 percentage points in the median, but by 19 to 28 in copper, TiN and AuAl₂, and in an earlier test by 38 in VN."}, "notes": ["The spectrum is that of independent particles, without local fields or spin–orbit coupling. The free electrons' damping isn't calculated, but taken as 0.1 eV. The transitions between bands are smeared by 0.1 eV, and their lifetimes, which would smooth peaks and dips, are left out.", "A reflectance is a flat surface's at normal incidence, and the colour is that of its mirror reflection in daylight. They and ε are means over polarisations. The film is free-standing and has that mean ε, and the sunlight is AM1.5G. The sphere is far smaller than the wavelength, and a value for a range is a mean over photon energy.", "The lowest plasmon is taken as the first energy at which ε₁ rises through zero with an ε₂ under 2, or under 5 if that zero is sharp. The strongest peak of energy loss can lie far higher. Over 8 eV ε₁ often grazes zero, so the plasmon can be many eV wide, and another zero could have counted. Its energy hasn't been tested against measurement."], "structure": {"cell": {"a": 3.971, "c": 6.32}, "sites": [["Pt", "4d", 0, 0.5, 0.25], ["Ge", "2a", 0, 0, 0]], "relaxed_in": "r²SCAN", "starting_structure": "a calculated one from the Alexandria database"}, "values": {"unscreened_plasma_energy_of_free_electrons_eV": 7.16, "least_unscreened_plasma_energy_over_polarisations_eV": 5.97, "polarisation_of_plasmon_and_onset": "along c", "lowest_plasmon_eV": 18.25, "interband_onset_eV": null, "reflectance_percent": {"450 nm": 51, "550 nm": 59, "633 nm": 63, "650 nm": 63}, "permittivity_at_633_nm": {"ε1": -5.7, "ε2": 16}, "interband_ε2": {"0.5 eV": 32, "0.75 eV": 18, "1 eV": 12, "1.25 eV": 14, "1.5 eV": 17, "2 eV": 15, "3 eV": 11, "5 eV": 7.8}, "plasmonic_quality_−ε1/ε2_at_633_nm": 0.35, "colour_CIELAB": {"L*": 81, "a*": 0, "b*": 7, "C*": 7}, "sunlight_absorbed_by_an_opaque_piece_percent": 35, "daylight_through_a_10_nm_film_percent": 30, "width_of_hyperbolic_range_eV": 0.0, "absorption_of_a_small_sphere_in_water_um2_per_um3": {"400 to 700 nm": 20, "700 to 1350 nm": 4.9}, "mean_interband_ε2_from_800_to_2500_nm": 17}, "ground_state": {"method": "r²SCAN", "program": "dft", "energy_above_hull_meV_per_atom": 0, "magnetic_order": "none"}, "notes_on_the_results": {"notes": ["The DFT code found the electrons' ground state again for the spectrum, with its own PAW datasets, at the structure that an earlier build had relaxed. The spectrum's ε₁ includes, at each photon energy, the part from the empty bands above those that are summed, and from the atoms' cores where their datasets allow that.", "The free electrons' plasma energy is 7.16 eV (6.0 across c and 9.1 along c). The plasmon is given for light polarised along c, where the crystal conducts best. That polarisation's ε₁ first rises through zero at 3.42 eV, but with an ε₂ of 6.1 that is too damped to count as a plasmon. The lowest zero that is sharp, or has little loss, is the plasmon at 18.25 eV.", "Up to 8 eV, the mean ε₂ of the transitions between bands has local peaks of 33 at 0.5 eV and 18 at 1.6 eV. For light polarised along c, the ε₂ of the transitions between bands is already over 1 at 0.3 eV, the lowest energy that is looked at, so no onset is given. A clear window, in which it stays under 1 just above the plasmon, is looked for only where the plasmon lies under 5 eV.", "At 633 nm, by axis, ε is −0.71 + 20i across c and −16 + 9.0i along c. Depending on the polarisation, it reflects 54% across c and 79% along c, a contrast of 25 points.", "Between 0.5 and 5 eV, a small sphere of it in water absorbs with its most prominent peak at 3.24 eV, where its cross-section for each volume is 37 μm² per μm³ and ε is −1.0 + 5.5i. By 5 eV that cross-section has risen further, to 60. The sphere's plasmon needs ε₁ near −3.5 and a small ε₂.", "From 5.36 eV to 6.55 eV, ε₁ is negative for one polarisation and positive for another, and that is the widest of several such stretches. But to count as hyperbolic it has to be larger in size than ε₂ in both, and no such range is 0.05 eV wide. Within that stretch it comes nearest at 5.88 eV, where ε is −0.92 + 6.7i across c and 0.96 + 5.9i along c.", "ε₁ only grazes zero at the plasmon of 18.25 eV, so a small change in ε₁ would remove that crossing. At energies just above the plasmon it stays under 0.02, and it turns negative again at 18.47 eV. Its widest positive stretch after that is from 20.26 eV to the spectrum's end, at 24.00 eV."]}, "run_times": {"this_property": ["r²SCAN single point with independent-particle optics (3 atoms, 1,152 k-points, 27 empty bands, k·p interpolation between 288 of the k-points): 27 s on 16 vCPUs (Intel Xeon)."]}}